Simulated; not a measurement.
{"title": "Cl* + H* → HCl(g), at two neighbouring top atoms (Ge–Cl and Ge–H) on otherwise H-covered Si(111)", "sort": "recombinative desorption", "process": "epitaxy on Si from the vapour, or its doping, pretreatment or contamination", "equation": "Cl* + H* → HCl(g)", "surface": "H-covered Si(111): unreconstructed. Each dangling bond bears H, except at the reacting site. The site is two neighbouring top atoms (Ge and Ge), of which the first bears Cl and the second H. In the equation, * marks a group on the surface.", "series": [{"series": "recombinative desorption, as the face changes (reaction: Cl* + H* → HCl(g); crystal: Si; cover of the other sites: H; site's atoms: Ge and Ge)", "what_changes": "the face", "here": "(111), at two neighbouring top atoms (Ge–Cl and Ge–H)"}, {"series": "recombinative desorption, as the reaction changes (crystal: Si; face: (111); cover of the other sites: H; site: two neighbouring top atoms; site's atoms: Ge and Ge)", "what_changes": "the reaction", "here": "Cl* + H* → HCl(g), at two neighbouring top atoms (Ge–Cl and Ge–H)"}, {"series": "recombinative desorption, as the site's atoms change (reaction: Cl* + H* → HCl(g); crystal: Si; face: (111); cover of the other sites: H; site: two neighbouring top atoms)", "what_changes": "the site's atoms", "here": "at two neighbouring top atoms (Ge–Cl and Ge–H)"}], "method": {"slab": "The slab has 8 atomic layers, and was built at the bulk's r²SCAN+rVV10 lattice constants. Its lowest two layers are held, as is the underside's ending of H. The top's reconstruction and cover were chosen, and weren't tested against others. For this record DFT relaxed all but the 27 held atoms of the slab's 90 (Ge₂Si₇₀H₁₇Cl), in a periodic cell of 11.53 by 11.53 Å at 120° (1.15 nm²) that is 27.5 Å high.", "dft": "Plane-wave PAW DFT in our DFT code, with a cutoff of 510 eV (around which the plane waves fade out), a 2×2 mesh of k-points shifted from Γ by 0.5 and 0.5 of a step, Gaussian smearing of 0.02 eV and a dipole correction. Each gas is one molecule in a box, at the same cutoff. Structures were converged on r²SCAN+rVV10's own forces, to 0.03 eV/Å unless a doubt says otherwise, by our optimiser, in which a learned potential only chooses the next point. Each energy is then a single point with a search for lower electronic states, magnetic ones included. The values in HSE06-D3(BJ), rev-vdW-DF2 and RPBE are such single points on r²SCAN+rVV10's structures, and not those methods' own minima or saddles. RPBE has no dispersion term, so can put a state that dispersion binds, as it does a large adsorbed molecule, far too high.", "search": "Paths were searched with the potential PET-MAD (PET-MAD-S 1.6, learned from r²SCAN without spin), with D3(BJ) added. From 1 choice of reacting atoms it relaxed 95 poses with the bonds half made, tried to climb from 1 of them to saddles, and drove the bonds from 10 other starts, and found 11 paths, repeats included. 2 of the lowest paths were then tried in DFT. The record gives one that runs downhill from the gas if there is one, and otherwise the lowest, preferring those without side reactions. Each saddle has a negative curvature in DFT, and was followed down on both sides. A lower path, or another reaction altogether, may exist.", "zero_point_terms": "They are harmonic, from the vibrations of 9 atoms at and around the reacting bonds, with all the others held. Each is for r²SCAN+rVV10's own states, and needn't suit a method whose value is between others."}, "known_errors": ["This sort of step missed our check against measurements. Against 6 measured barriers to the desorption of H₂ from Si, Ge and diamond, and of HCl and HBr from Ge, with zero-point terms added and the lowest of our mechanisms for each, r²SCAN+rVV10 was off by 0.33 eV on average (15% of their mean size), and too high in 4. On the same structures the error was 0.34 eV (15%) in HSE06-D3(BJ), 0.43 eV (19%) in rev-vdW-DF2, 0.49 eV (21%) in RPBE. Of 8 differences over 0.3 eV between those cases, r²SCAN+rVV10 had the right sign in 8, and was off by 0.63 eV (39%) on average. Most of the references rest on desorption peaks with an assumed prefactor, and are uncertain by about 15%. The largest misses, on diamond, are each for one mechanism. ", "In 94 random steps of this kind, a second search with two to four times the tries found a path more than 0.1 eV lower, or one with no barrier, in 6, where barriers averaged 1.0 eV. Six slower ones hadn't ended, and neither search can find a mechanism that wasn't among its routes.", "On our structures, mostly of non-metals, VASP's single points repeated 133 of r²SCAN+rVV10's barriers to 0.008 eV on average (1% of their mean size), and 159 reaction energies to 0.012 eV (1%). A finer k-mesh moved such values by under 0.01 eV on average (under 1%), and by 0.17 eV at most.", "Energies are electronic ones, extrapolated to no smearing, with no zero-point, thermal or entropy terms and no spin–orbit coupling. They hold for this slab and coverage, and the slab's size wasn't varied for this case."], "doubts": ["Some of these results are doubtful; see the notes after them."], "reacting_bonds": {"site_and_mechanism": "the two groups join and leave", "bonds_to_form": ["Cl90–H89"], "bonds_to_break": ["Ge1–H89"], "bonds_free_to_break_or_stay": ["Ge5–Cl90"]}, "outcome": "One saddle was found on the path. The path's largest rise is from the surface before the step to the products apart.", "values": [{"quantity": "barrier", "definition": "The energy of the saddle less that of the surface before the step.", "eV": {"r²SCAN+rVV10": 2.22, "HSE06-D3(BJ)": 2.2, "rev-vdW-DF2": 1.91, "RPBE": 1.9}, "agreement": "The slab's 3 methods with dispersion span 0.31 eV, or 14% of r²SCAN+rVV10's value.", "zero_point_term_to_add_eV": {"r²SCAN+rVV10": -0.04}}, {"quantity": "reverse barrier", "definition": "The energy of the saddle less that of the path's end.", "eV": {"r²SCAN+rVV10": 0.03, "HSE06-D3(BJ)": 0.03, "rev-vdW-DF2": 0.03, "RPBE": 0.02}, "agreement": "The slab's 3 methods with dispersion span 0.00 eV.", "zero_point_term_to_add_eV": {"r²SCAN+rVV10": -0.01}}, {"quantity": "largest rise", "definition": "Each method's own largest rise from one state to a later one, between the reactants and the products, among the states that it calculated. In r²SCAN+rVV10 it's from the surface before the step to the products apart.", "eV": {"r²SCAN+rVV10": 2.48, "HSE06-D3(BJ)": 2.5, "rev-vdW-DF2": 2.4, "RPBE": 2.01}, "agreement": "The slab's 3 methods with dispersion span 0.10 eV, or 4% of r²SCAN+rVV10's value.", "zero_point_term_to_add_eV": {"r²SCAN+rVV10": -0.06}}, {"quantity": "reaction energy", "definition": "The energy of the products apart less that of the surface before the step. It's negative where the step releases energy. The surface after is the lowest of 3 relaxed forms.", "eV": {"r²SCAN+rVV10": 2.48, "HSE06-D3(BJ)": 2.5, "rev-vdW-DF2": 2.4, "RPBE": 2.01}, "agreement": "The slab's 3 methods with dispersion agree on the sign, and span 0.10 eV, or 4% of r²SCAN+rVV10's value. RPBE, without dispersion, has the same sign as r²SCAN+rVV10.", "zero_point_term_to_add_eV": {"r²SCAN+rVV10": -0.06}}, {"quantity": "reaction energy before anything leaves", "definition": "The energy of the path's end less that of the surface before the step.", "eV": {"r²SCAN+rVV10": 2.19, "HSE06-D3(BJ)": 2.17, "rev-vdW-DF2": 1.88, "RPBE": 1.88}, "agreement": "The slab's 3 methods with dispersion agree on the sign, and span 0.31 eV, or 14% of r²SCAN+rVV10's value. RPBE, without dispersion, has the same sign as r²SCAN+rVV10.", "zero_point_term_to_add_eV": {"r²SCAN+rVV10": -0.02}}, {"quantity": "desorption energy of what leaves", "definition": "The energy of the products apart less that of the path's end. It includes the surface's relaxation afterwards, and no barrier to it was searched for.", "eV": {"r²SCAN+rVV10": 0.29, "HSE06-D3(BJ)": 0.33, "rev-vdW-DF2": 0.52, "RPBE": 0.12}, "agreement": "The slab's 3 methods with dispersion agree on the sign, and span 0.23 eV, or 79% of r²SCAN+rVV10's value. RPBE, without dispersion, has the same sign as r²SCAN+rVV10.", "zero_point_term_to_add_eV": {"r²SCAN+rVV10": -0.04}}], "rate_constants": {"about": "log₁₀ of rates in s⁻¹ over one saddle at one site, by harmonic transition-state theory. Each takes its method's energies, and r²SCAN+rVV10's quantum vibrations of the atoms that the zero-point terms cover, with those under 50 cm⁻¹ raised to that. The spread is that of the methods with dispersion. It isn't the whole error, since tunnelling, other paths, anharmonic motion and the other atoms' entropy are left out. None is given where a barrier is too low for the theory, or from a molecule that the method binds by under 3kT. They haven't been checked against measurements, and aren't rates of growth or etching.", "tables": [{"of": "From the surface before the step over the saddle. The products lie above this saddle, so the whole step can be far slower.", "rates": [{"celsius": 400, "log10_per_second": {"r²SCAN+rVV10": -2.3, "HSE06-D3(BJ)": -2.1, "rev-vdW-DF2": 0.0, "RPBE": 0.1}, "spread_in_decades": 2.3}, {"celsius": 600, "log10_per_second": {"r²SCAN+rVV10": 1.6, "HSE06-D3(BJ)": 1.7, "rev-vdW-DF2": 3.4, "RPBE": 3.4}, "spread_in_decades": 1.8}, {"celsius": 800, "log10_per_second": {"r²SCAN+rVV10": 4.0, "HSE06-D3(BJ)": 4.1, "rev-vdW-DF2": 5.5, "RPBE": 5.5}, "spread_in_decades": 1.5}, {"celsius": 1000, "log10_per_second": {"r²SCAN+rVV10": 5.7, "HSE06-D3(BJ)": 5.8, "rev-vdW-DF2": 6.9, "RPBE": 6.9}, "spread_in_decades": 1.2}]}]}, "notes": ["Where two minima follow each other on the path, the saddle between them wasn't located. They can differ in conformation or in bonding."], "states": {"about": "All of these are r²SCAN+rVV10's, unless a key names another method. An atom's number is its place in the cell, and a bonded neighbour is any atom within about 1.3 times the sum of the covalent radii, which at a saddle can be a mere contact. Energies count from the surface before the step, with any arriving gas far away. An imaginary wavenumber is from DFT's curvature along a direction that the optimiser's model gave, so its size is a lower limit. Stiff vibrations are the harmonic ones above 1300 cm⁻¹, of the atoms around the reacting bonds alone. Bader's charges are left out where their basins were doubtful, and on a slab with covalent bonds between like atoms, where their signs can mislead. Löwdin's are on another scale, and are too positive by the electrons that their orbitals miss, as their mean shows. Atoms' moments are Hirshfeld's. A slab's gap and edges are those of the whole thin slab at its k-points, surface states and underside included, so they aren't the material's own. Those points omit Γ, so they can overstate even the slab's gap, and serve only to compare states. Where a molecule has no bound empty level, its LUMO is a state of its box. The dipole is the whole cell's, and is positive where its positive end is on top.", "in_order": [{"state": "the surface before the step", "is": "a minimum", "energy_eV": 0.0, "lengths_Å": {"Cl90–H89": 3.9, "Ge1–H89": 1.54, "Ge5–Cl90": 2.2}, "stiff_vibrations_per_cm": [2069], "bonded_neighbours_Å": {"Ge1": "H89 1.54, Si14 2.37, Si10 2.37, Si13 2.38", "Ge5": "Cl90 2.20, Si14 2.37, Si18 2.37, Si17 2.38", "H89": "Ge1 1.54", "Cl90": "Ge5 2.20"}, "loewdin_charges_e": {"Ge1": 0.03, "Ge5": 0.26, "H89": 0.0, "Cl90": -0.28, "mean of all atoms": 0.04}, "gap_eV": {"r²SCAN+rVV10": 1.25, "HSE06-D3(BJ)": 1.66}, "band_edges_from_the_vacuum_eV": {"r²SCAN+rVV10": {"highest_filled": -5.32, "lowest_empty": -4.08}, "HSE06-D3(BJ)": {"highest_filled": -5.56, "lowest_empty": -3.9}}, "dipole_e_Å": -0.23}, {"state": "the path's start", "is": "a minimum", "energy_eV": 0.0, "lengths_Å": {"Cl90–H89": 3.89, "Ge1–H89": 1.54, "Ge5–Cl90": 2.2}}, {"state": "the saddle", "is": "a saddle", "energy_eV": 2.22, "lengths_Å": {"Cl90–H89": 1.29, "Ge1–H89": 4.62, "Ge5–Cl90": 2.81}, "angles_deg": {"Ge1–H89–Cl90": 71, "Ge5–Cl90–H89": 91}, "imaginary_wavenumber_per_cm": 175, "stiff_vibrations_per_cm": [2861], "bonded_neighbours_Å": {"Ge1": "Si14 2.42, Si10 2.43, Si13 2.43", "Ge5": "Si14 2.36, Si18 2.37, Si17 2.37", "H89": "Cl90 1.29", "Cl90": "H89 1.29"}, "loewdin_charges_e": {"Ge1": -0.24, "Ge5": 0.19, "H89": 0.28, "Cl90": -0.04, "mean of all atoms": 0.04}, "gap_eV": {"r²SCAN+rVV10": 0.91, "HSE06-D3(BJ)": 1.32}, "dipole_e_Å": 0.09}, {"state": "intermediate 1", "is": "a minimum", "energy_eV": 2.2, "lengths_Å": {"Cl90–H89": 1.29, "Ge1–H89": 5.26, "Ge5–Cl90": 2.8}}, {"state": "the path's end", "is": "a minimum", "energy_eV": 2.19, "lengths_Å": {"Cl90–H89": 1.3, "Ge1–H89": 5.81, "Ge5–Cl90": 2.79}, "stiff_vibrations_per_cm": [2755], "bonded_neighbours_Å": {"Ge1": "Si14 2.42, Si13 2.43, Si10 2.43", "Ge5": "Si14 2.36, Si18 2.37, Si17 2.37", "H89": "Cl90 1.30", "Cl90": "H89 1.30"}, "loewdin_charges_e": {"Ge1": -0.24, "Ge5": 0.19, "H89": 0.28, "Cl90": -0.04, "mean of all atoms": 0.04}, "gap_eV": {"r²SCAN+rVV10": 0.94, "HSE06-D3(BJ)": 1.35}, "dipole_e_Å": 0.07}, {"state": "the surface after the step", "is": "a minimum", "bonded_neighbours_Å": {"Ge1": "Si14 2.36, Si10 2.36, Si13 2.37", "Ge5": "Si14 2.36, Si18 2.36, Si17 2.37"}, "loewdin_charges_e": {"Ge1": -0.05, "Ge5": -0.05, "mean of all atoms": 0.04}, "moments_muB": {"cell": 0.0, "Ge1": 0.55, "Ge5": -0.55}, "gap_eV": {"r²SCAN+rVV10": 0.91, "HSE06-D3(BJ)": 1.33}, "band_edges_from_the_vacuum_eV": {"r²SCAN+rVV10": {"highest_filled": -5.02, "lowest_empty": -4.11}, "HSE06-D3(BJ)": {"highest_filled": -5.22, "lowest_empty": -3.9}}, "dipole_e_Å": -0.03}, {"state": "the leaving gas", "is": "a molecule of HCl", "lengths_Å": {"Cl90–H89": 1.28}, "stiff_vibrations_per_cm": [2973], "bonded_neighbours_Å": {"H89": "Cl90 1.28", "Cl90": "H89 1.28"}, "loewdin_charges_e": {"H89": 0.28, "Cl90": -0.19, "mean of all atoms": 0.05}, "homo_lumo_gap_eV": {"r²SCAN+rVV10": 7.77, "HSE06-D3(BJ)": 8.29}}]}, "structures": {"about": "Positions in Å of the reacting groups and the atoms that hold them, with the vacuum along +z. The slab is periodic in its plane, so two bonded atoms may be printed a cell apart. The minima and saddles are r²SCAN+rVV10's.", "the path's start": "Ge1 -0.01 2.21 17.70; Ge5 1.93 5.55 17.59; Si10 0.00 -0.02 16.90; Si13 -1.94 3.34 16.91; Si14 1.94 3.29 16.89; Si17 -0.05 6.69 16.89; Si18 3.89 6.68 16.89; H89 0.00 2.21 19.24; Cl90 1.93 5.55 19.79", "the saddle": "Ge1 -0.02 2.19 18.18; Ge5 1.94 5.49 17.26; Si10 0.01 0.09 16.95; Si13 -1.83 3.26 16.94; Si14 1.82 3.15 16.95; Si17 -0.07 6.68 16.84; Si18 3.93 6.70 16.88; H89 0.62 6.42 19.92; Cl90 1.71 5.73 20.05", "the path's end": "Ge1 -0.03 2.19 18.19; Ge5 1.94 5.49 17.27; Si10 0.01 0.09 16.97; Si13 -1.83 3.26 16.94; Si14 1.82 3.15 16.96; Si17 -0.08 6.68 16.87; Si18 3.93 6.69 16.83; H89 2.73 7.05 19.78; Cl90 2.11 5.94 20.01"}, "notes_on_the_results": {"doubts": ["A further relaxation, which began with an unpaired electron on each lone dangling bond, lowered the surface after the step by 0.11 eV in r²SCAN+rVV10, and the values use that form. The way to it wasn't calculated, and any other state with two such bonds may be too high by about as much.", "At the saddle none of the step's own bonds is clearly forming or breaking: each is either well beyond a bond's length or little changed by the unstable mode, in which H89 moves most. So it's either a very loose saddle or that of another motion on the way, such as a group's turning. Values that rest on it are this path's, and a better path may lie lower."]}, "run_times": ["relaxations with the learned potential PET-MAD and D3(BJ) (90 atoms): 24 s on 8 vCPUs (AMD EPYC).", "search for the step's paths with the learned potential PET-MAD and D3(BJ) (90 atoms): 807 s on 16 vCPUs (AMD EPYC).", "r²SCAN+rVV10 relaxation in our DFT code, with the learned potential PET-MAD choosing the steps, 6 runs (88 to 90 atoms): 38 to 137 s each on 16 vCPUs (AMD EPYC, Intel Xeon).", "r²SCAN+rVV10 single point in our DFT code, with a search for lower electronic states, 10 runs (88 to 90 atoms): 90 to 232 s each on 16 vCPUs (AMD EPYC, Intel Xeon).", "r²SCAN+rVV10 search for saddles and their ends in our DFT code, with the learned potential PET-MAD choosing the steps (90 atoms): 6,526 s on 16 vCPUs (AMD EPYC).", "r²SCAN+rVV10 relaxation of a molecule in our DFT code, with the learned potential PET-MAD choosing the steps (2 atoms): 24 s on 8 vCPUs (AMD EPYC).", "r²SCAN+rVV10 single point of a molecule in our DFT code, with a search for lower electronic states (2 atoms): 28 s on 8 vCPUs (Intel Xeon).", "rev-vdW-DF2 single point of a molecule in our DFT code, with a search for lower electronic states (2 atoms): 18 s on 8 vCPUs (AMD EPYC).", "RPBE single point of a molecule in our DFT code, with a search for lower electronic states (2 atoms): 16 s on 8 vCPUs (Intel Xeon).", "HSE06-D3(BJ) single point of a molecule in our DFT code, with a search for lower electronic states (2 atoms): 27 s on 8 vCPUs (Intel Xeon).", "rev-vdW-DF2 single point in our DFT code, with a search for lower electronic states (90 atoms): 59 s on 16 vCPUs (AMD EPYC).", "RPBE single point in our DFT code, with a search for lower electronic states (90 atoms): 41 s on 16 vCPUs (Intel Xeon).", "HSE06-D3(BJ) single point in our DFT code, with a search for lower electronic states (90 atoms): 16 s on one H200.", "rev-vdW-DF2 single points on 3 structures in our DFT code, with a search for lower electronic states (90 atoms): 208 s on 16 vCPUs (AMD EPYC).", "RPBE single points on 3 structures in our DFT code, with a search for lower electronic states (90 atoms): 205 s on 16 vCPUs (AMD EPYC).", "HSE06-D3(BJ) single points on 3 structures in our DFT code, with a search for lower electronic states (90 atoms): 2,825 s on 16 vCPUs (Intel Xeon).", "r²SCAN+rVV10 force constants by finite differences in our DFT code, 4 runs (88 to 90 atoms): 495 to 992 s each on 16 vCPUs (AMD EPYC).", "r²SCAN+rVV10 force constants by finite differences in our DFT code (2 atoms): 51 s on 8 vCPUs (Intel Xeon)."]}